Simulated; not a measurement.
{"formula": "La2Ru3Ir", "space_group": "R-3m", "property": "Mössbauer parameters", "of": {"nucleus": "193Ir"}, "method": {"name": "r²SCAN", "program": "dft", "known_error": "These runs use's own PAW data, which differ from the ground state's."}, "notes": ["Spin–orbit coupling is left out, which can move the gradients at and beside Ir. In our tests it moved some heavy elements' by next to nothing, and Bi's in Bi₂Se₃ by over half."], "values": {"sites": {"Ir": {"isomer_shift_mm_per_s": 1.56, "quadrupole_splitting_mm_per_s": -3.85, "Vzz_1e21_V_per_m2": -25.0, "asymmetry": 0, "Vzz_axis": "along c"}}}, "structure": {"cell": {"a": 5.33, "c": 13.833}, "sites": [["La", "6c", 0, 0, 0.3769], ["Ru", "9d", 0.5, 0, 0.5], ["Ir", "3a", 0, 0, 0]], "relaxed_in": "r²SCAN", "starting_structure": "a calculated one from the Alexandria database"}, "ground_state": {"method": "r²SCAN", "program": "dft", "energy_above_hull_meV_per_atom": 57, "magnetic_order": "none"}, "notes_on_the_results": {"notes": ["The parameters are for atoms at rest. Velocities are for the γ ray of 73 keV. The splitting has the sign of eQVzz, for the ground level's tabulated quadrupole moment Q of +751 mb (Stone, IAEA, INDC(NDS)-0833, 2021).", "By Löwdin's projections in the DFT code, Ir's d orbitals hold 7.98 electrons, and dxy + dx²−y² − (dxz + dyz)/2 − dz² is +0.25, with z along the axis of Vzz. These counts move charge from anions to cations, so they compare only between sites with like neighbours, and to about 0.03 electron. A positive imbalance makes Vzz more positive, but uneven p orbitals, which aren't counted, often outweigh it.", "The isomer shift is against Ir metal, from the density at the nucleus by a straight line that is fitted to the measured shifts of 7 sites. So few sites make the known error itself unsure, and five of them are complex ions, which we calculated in salts of our own choice."]}, "run_times": {"this_property": ["r²SCAN single point with electric field gradients (6 atoms, 3,584 k-points): 2.5 min on 4 vCPUs (Intel Xeon).", "r²SCAN single point with electric field gradients on a coarser k-mesh as a check (6 atoms, 12×12×12 k-mesh): 46 s on 4 vCPUs (Intel Xeon).", "r²SCAN single point (6 atoms, 800 k-points): 20 s on 4 vCPUs (AMD EPYC).", "Together these used 14 vCPU-minutes."]}}